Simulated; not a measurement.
{"material": "Im-3m Nb(110) on Pm-3m LaMg(110)", "family": "joints between two conductors", "design": {"substrate": "LaMg", "film": "Nb", "fit": 1}, "method": "One abrupt interface between two stoichiometric slabs in vacuum, at 0 K, with the film strained to the substrate. Indices are on the axes of each space group's standard setting. Each crystal was relaxed beforehand in r²SCAN+rVV10 in VASP. The learned potential PET-MAD ranked its faces and endings, and with D3 chose the arrangement, and but for magnetic metals and some other magnets set the film's thinning and inner displacements and each slab's far face, which DFT holds as they are. r²SCAN+rVV10 in our DFT code (PAW, 480 eV, dipole correction) relaxed up to 6 Å on each side of the interface, and the same atoms of each slab alone, for up to three pairs of endings. The values are those of the pair with the highest work of separation less the cost of its two cuts, which is the potential's less what the bare slabs gain in DFT.", "check_against_measurements": {"summary": "The works were compared with published values for 30 pairs. The 6 pairs of solid elements, whose values rest on estimated surface energies, were 0.27 J/m² off (root mean square), but the 24 of a metal on a carbide, nitride or boride, mostly measured as liquid drops and then raised by 28% (the median by which the solid metals' calculated surface energies exceed their liquids' measured surface tensions), were 1.3 J/m² too high on average, and their differences hardly beat predicting none (1.15 against 1.26 J/m²). The work functions of 41 faces, nearly all of elements, were 0.31 eV off, and 0.11 eV too low on average. Works between other compounds, and the distance, are unchecked. About a fifth of the library was added after this comparison: most of its magnets, ordered alloys and semimetals, every crystal of over 24 atoms, and those with Pr, Nd or a noble gas.", "properties": {"work of separation": {"bar": "missed, with an error in a change of 1.18 J/m², against a bar of 0.45 and 1.44 for predicting no change", "least_change_taken_as_resolved": "1.45 J/m²"}, "contact potential": {"bar": "missed, with an error in a change of 0.41 eV, against a bar of 0.30 and 0.82 for predicting no change", "least_change_taken_as_resolved": "0.45 eV"}}}, "warnings": ["Nothing tests how far the two crystals would react in time, or whether this interface could be grown. Other faces, endings or oxygen contents can give very different values."], "substrate": {"formula": "LaMg", "space_group": "Pm-3m", "lattice_lengths_A": [3.963, 3.963, 3.963], "face": "(110)", "cells_in_the_ending": 1, "outer_planes_before_relaxing": "LaMg, LaMg at 2.8 Å", "on_the_relaxed_bare_face": "each element's outermost atom lies at a depth of 0.0 Å for Mg and 0.2 Å for La", "bare_work_function_eV": 3.38}, "film": {"formula": "Nb", "space_group": "Im-3m", "lattice_lengths_A": [3.294, 3.294, 3.294], "face": "(110)", "cells_in_the_ending": 1, "outer_planes_before_relaxing": "Nb, Nb at 2.3 Å", "note": "The lattice lengths are the unstrained crystal's, and the bare levels the strained film's.", "bare_work_function_eV": 4.77}, "fit": "6 cells of Nb(110) on 2 of LaMg(110), with [1-1-1] along [1-10], in 44.4 Å² and 50 atoms; the film is strained by −1.8% and −1.8% in the plane and +3.1% along its normal", "values": {"work_of_separation_J_per_m2": 2.55, "shortest_distance_across_A": 2.81, "contact_potential_eV": 1.38}, "standard_errors": {}, "definitions": {"work_of_separation_J_per_m2": "The energy to part the interface into two relaxed slabs, with the film still strained.", "shortest_distance_across_A": "The shortest distance between an atom of the substrate and one of the film.", "contact_potential_eV": "The film's work function less the substrate's, on the bare faces that join."}, "search": ["the learned potential PET-MAD, with D3's dispersion, relaxed 32 placings, and has a work of separation of 2.54 J/m² for this one", "LaMg ends, before relaxing and in one cell of its face, in LaMg, LaMg at 2.8 Å"], "other_endings": [], "bonding": "shortest distance across 2.81 Å (Nb–La, the film's atom first); contacts within 1.17 times their covalent radii and 0.7 Å of both atoms' shortest: Nb–La 11.3 per nm² at 2.81–3.53 Å, Nb–Mg 13.5 per nm² at 2.99–3.34 Å", "structure": {"cell_A": [[0.0, 5.605, 0.0], [-7.927, 0.0, 0.0], [0.0, 0.0, 38.4]], "symbols": "La Mg La Mg La Mg La Mg La Mg La Mg La Mg La Mg La Mg La Mg Nb Nb Nb Nb Nb Nb Nb Nb Nb Nb Nb Nb Nb Nb Nb Nb Nb Nb Nb Nb Nb Nb Nb Nb Nb Nb Nb Nb Nb Nb", "substrate_atoms": 20, "positions_from_the_learned_potential_A": [[-3.96, 5.6, 7.6], [-1.98, 2.79, 7.6], [-3.96, 2.8, 10.31], [-1.98, 0.0, 10.28], [-3.96, 0.0, 13.1], [-1.98, 2.8, 13.1], [-3.97, 2.8, 15.84], [-2.02, 5.59, 15.92], [-3.96, 0.02, 18.79], [-2.08, 2.91, 18.68], [-0.0, 5.6, 7.6], [-5.95, 2.79, 7.6], [-0.0, 2.8, 10.31], [-5.94, 0.0, 10.28], [0.0, 0.0, 13.1], [-5.95, 2.8, 13.1], [-0.0, 2.8, 15.87], [-5.9, 0.01, 15.91], [-7.92, 0.02, 18.66], [-5.85, 2.74, 18.7], [-1.31, 4.72, 30.8], [-2.63, 3.79, 28.52], [-1.3, 4.72, 26.12], [-2.61, 3.78, 23.7], [-1.33, 4.67, 21.36], [-3.95, 0.05, 30.8], [-5.27, 4.72, 28.52], [-3.95, 0.05, 26.12], [-5.27, 4.72, 23.74], [-3.95, 0.05, 21.52], [-6.59, 0.98, 30.8], [-7.91, 0.05, 28.52], [-6.59, 0.98, 26.12], [-7.91, 0.05, 23.73], [-6.56, 1.04, 21.37], [-1.31, 1.91, 30.8], [-2.63, 0.98, 28.52], [-1.3, 1.92, 26.12], [-2.61, 0.99, 23.74], [-1.28, 1.87, 21.33], [-3.95, 2.85, 30.8], [-5.27, 1.92, 28.52], [-3.95, 2.85, 26.12], [-5.27, 1.93, 23.7], [-3.95, 2.85, 21.23], [-6.59, 3.78, 30.8], [-7.91, 2.85, 28.52], [-6.59, 3.79, 26.12], [-7.91, 2.85, 23.72], [-6.6, 3.83, 21.33]], "relaxed_positions_A": [[-3.96, 5.6, 7.6], [-1.98, 2.79, 7.6], [-3.96, 2.8, 10.31], [-1.98, 0.0, 10.28], [-3.96, 0.0, 13.1], [-1.98, 2.8, 13.1], [-3.96, 2.8, 15.88], [-1.98, 5.59, 15.9], [-3.96, 0.02, 18.74], [-2.12, 2.9, 18.75], [-0.0, 5.6, 7.6], [-5.95, 2.79, 7.6], [-0.0, 2.8, 10.31], [-5.94, 0.0, 10.28], [0.0, 0.0, 13.1], [-5.95, 2.8, 13.1], [0.0, 2.8, 15.9], [-5.94, 0.01, 15.9], [-7.93, 0.02, 18.72], [-5.81, 2.75, 18.76], [-1.31, 4.72, 30.82], [-2.63, 3.79, 28.54], [-1.3, 4.72, 26.13], [-2.61, 3.76, 23.74], [-1.31, 4.72, 21.43], [-3.95, 0.05, 30.82], [-5.27, 4.72, 28.54], [-3.94, 0.05, 26.13], [-5.27, 4.72, 23.78], [-3.95, 0.06, 21.55], [-6.59, 0.98, 30.82], [-7.91, 0.05, 28.54], [-6.59, 0.99, 26.13], [-7.91, 0.05, 23.77], [-6.58, 0.98, 21.43], [-1.31, 1.92, 30.82], [-2.63, 0.99, 28.54], [-1.3, 1.92, 26.13], [-2.62, 0.98, 23.78], [-1.27, 1.89, 21.43], [-3.95, 2.85, 30.82], [-5.27, 1.92, 28.54], [-3.94, 2.85, 26.13], [-5.28, 1.94, 23.74], [-3.95, 2.86, 21.34], [-6.59, 3.79, 30.82], [-7.91, 2.86, 28.54], [-6.59, 3.79, 26.13], [-7.91, 2.85, 23.78], [-6.62, 3.82, 21.43]], "largest_force_eV_per_A": 0.037}, "run_times": ["structure search with the learned potential PET-MAD and D3 (50 atoms): 69 s on 16 vCPUs (AMD EPYC).", "r²SCAN+rVV10 relaxation of a slab in our DFT code, 3 runs (20 to 50 atoms): 21 to 191 s each on 16 vCPUs (AMD EPYC, Intel Xeon).", "r²SCAN+rVV10 single point of a slab in our DFT code, 3 runs (20 to 50 atoms): 23 to 113 s each on 16 vCPUs (Intel Xeon)."]}